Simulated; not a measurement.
{"formula": "BaBi2O4", "space_group": "C2/m", "property": "point defect", "of": {"defect": "O vacancy", "site": ["O", "4i", 0.3367, 0, 0.5785]}, "method": {"name": "r²SCAN+rVV10 supercell at one k-point, searched from several starting structures in PBEsol, corrected for its size, and set against HSE06's band edges", "program": "VASP 6.6.1, with our DFT code for the band edges and the permittivity, and pydefect 0.10.1 for the correction", "known_error": "Seven anion vacancies' levels were 0.6 eV from measured ones on average; formation energies were 0.5 eV off for Schottky and Frenkel pairs, nearly all in halides, and a like calculation of neutral oxygen vacancies was 0.8 eV off."}, "notes": ["In such a compound of Bi, HSE06's gap may be too wide as well as too narrow, and the levels' depths err with it. The edges' error also passes into the formation energies of charged states, and of those with a shallow or localised carrier.", "The remaining notes are on the crystal's structure and ground state.", "Without spin–orbit coupling, a wide gap in r²SCAN+rVV10 of an oxide of Bi is typically within about 10% of the measured edge of absorption.", "With spin–orbit coupling a gap in r²SCAN+rVV10 is usually too narrow, so it needn't be nearer the real one than the gap without."], "caution": "The crystal's structure or ground state is in some doubt; see the notes after the results.", "values": {"host_band_gap_eV": 3.72, "stable_charges": [2, 0], "transition_levels": [{"charges": "+2/0", "above_valence_band_eV": 2.39, "below_conduction_band_eV": 1.33}], "formation_energy_with_fermi_level_at_valence_band_top_eV": {"+2": -3.45, "+1": -0.95, "0": 1.34}, "formation_energy_with_fermi_level_in_mid_gap_eV": 0.27, "growth_for_these_energies": {"favours_the_defect": "most", "chemical_potentials_from_elements_at_0_K_eV": {"O": -2.3}, "in_equilibrium_with": ["elemental Bi", "solid Ba₂Bi₂O₅ from the Materials Project"]}, "opposite_growth": {"chemical_potentials_from_elements_at_0_K_eV": {"O": -1.14}, "in_equilibrium_with": ["solid Bi₂O₃ from the Materials Project", "solid BaBiO₃ from the Materials Project"], "adds_to_formation_energy_eV": 1.15}, "capture_of_a_carrier": {"charge_before": 0, "captures": "hole", "zero_phonon_line_eV": 2.28, "relaxation_energy_eV": 0.56, "mean_phonon_energy_meV": 43, "huang_rhys_factor": 12.9, "classical_barrier_to_nonradiative_capture_eV": 1.34, "emission_peak_if_radiative_eV": 1.73, "emission_width_at_300_K_eV": 0.44}}, "structure": {"cell": {"a": 19.614, "b": 4.425, "c": 6.076, "beta": 91.65}, "sites": [["Ba", "4i", 0.232, 0, 0.2672], ["Bi", "4i", 0.0993, 0, 0.8142], ["Bi", "4i", 0.4296, 0, 0.736], ["O", "4i", 0.0843, 0, 0.165], ["O", "4i", 0.2022, 0, 0.8403], ["O", "4i", 0.3367, 0, 0.5785], ["O", "4i", 0.4033, 0, 0.0739]], "relaxed_in": "r²SCAN+rVV10", "starting_structure": "a calculated one, made by putting other elements into a structure from the Materials Project or the Crystallography Open Database and relaxing it with the learned potential PET-OMat"}, "ground_state": {"method": "r²SCAN+rVV10", "program": "our DFT code", "energy_above_hull_meV_per_atom": 0, "magnetic_order": "none"}, "notes_on_the_results": {"notes": ["Charges from +2 to −2 were calculated, in a supercell of 56 atoms whose images lie 10.7 Å apart. There, at one mean-value k-point, away from Γ, VASP relaxed ten defect structures with PBEsol, and then, with r²SCAN+rVV10, the best at each charge that the defect held. A relaxation stops, often at its first step in the second functional, once it is predicted to gain under 4 meV more in the first or 8 meV in the second, and that gain is counted. One that runs out of steps may have up to 50 meV left. The size correction (after Kumagai and Oba) uses a static permittivity of 9 to 38 by axis. Of three sites it is on the one that is lowest at a charge of +2, by 0.50 and 0.66 eV in PBEsol. Its other charges were started only there, and on another site its levels may differ. Of the four sites that O has, only three were calculated.", "Aligned by the mean electrostatic potential, HSE06's valence-band top lies 0.52 eV below r²SCAN+rVV10's, and its conduction-band bottom 0.19 eV above r²SCAN+rVV10's, whose gap is 3.02 eV with the supercell's settings. These values leave out spin–orbit coupling, which narrows the ground state's gap by 0.16 eV. Unless it is said below, a deep level stays put while those edges move, so its depth changes by that edge's shift.", "The level (+2/0) takes more than one electron at once (negative U), and there the charge +1 lies 0.11 eV higher.", "At a charge of +2, its nearest Bi (at first 2.03 Å away) moves about 0.35 Å outwards. At a charge of 0, its nearest Bi (at first 2.03 Å away) moves about 0.15 Å inwards.", "At a charge of 0 the defect can capture a hole from the valence-band top, which frees 2.28 eV. The atoms then move, by 4.3 amu^½ Å in mass-weighted distance, and give 0.56 eV to phonons, so the emission peaks at 1.73 eV. Of that relaxation, 0.26 eV is the correction for the cell's size, mostly for the ions' polarisation beyond it. The motion and its forces are only those within the cell. By the forces that set off that motion, the phonons' mean energy is 43 meV, and so the Huang–Rhys factor is 13. That makes the band 0.36 eV wide at half its height in the cold, and 0.44 eV at 300 K. The two states' parabolas cross 1.3 eV up, which is the classical barrier to capture without light. Any error in HSE06's gap passes into these energies. This capture is at the level (+1/0), 2.28 eV above the valence-band top and 1.44 eV below the conduction-band bottom. That isn't among the levels above, since the state at a charge of +1 misses being stable by 0.11 eV where it comes nearest. In that state, with one unpaired electron and 67% of the atoms' spin on one Bi, its nearest Bi (at first 2.03 Å away) moves about 0.05 Å inwards. Stiff modes rule the phonons' mean energy, so the Huang–Rhys factor is a lower bound. The hole is taken from its band's edge, though by this method it first traps itself in this crystal, by 0.50 eV, which would lower the zero-phonon line by as much. In our tests in GaN, this method's emission peaks were 0.15 to 0.9 eV too low.", "O₂ is taken as no richer than at 1000 K and 1 bar, and all else is at 0 K. With the Fermi level less than 1.72 eV above the valence-band top its energy is below zero, so it would form until it had pushed the Fermi level back.", "The remaining notes are on the crystal's structure and ground state.", "The crystal's relaxation moved far from the starting structure."]}, "run_times": {"this_property": ["Our DFT code, r²SCAN single point (14 atoms, 36 k-points): 8 s on 4 vCPUs (AMD EPYC 9R45).", "Our DFT code, r²SCAN single point (14 atoms, 144 k-points): 12 s on 16 vCPUs (AMD EPYC).", "Our DFT code, r²SCAN single point with band energies, 4 runs (14 atoms): from 13 s (100 k-points, bands at 4 k-points) to 29 s (36 k-points, bands at 90 k-points) on 4 vCPUs (Intel Xeon), summing to 86 s.", "Our DFT code, HSE06 single point with band energies (14 atoms, 25 k-points, bands at 6 k-points): 93 s on 16 vCPUs (AMD EPYC).", "Our DFT code, r²SCAN DFPT Γ-point phonons, permittivity and Born charges with their ground state (14 atoms, 36 k-points, further k-points of its own for the field's response): 1.7 min on 4 vCPUs (Intel Xeon 6975P-C).", "pydefect, finite-size charge corrections, 13 runs: 2 to 3 s each on 4 vCPUs (AMD EPYC), summing to 33 s.", "Its runs, timed or not, include those on the perfect crystal, and any on an element, but not those behind its hull of competing phases."]}}